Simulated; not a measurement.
{"formula": "Li4CaAs2", "space_group": "R-3m", "property": "spin–orbit splittings at the band edges", "method": {"name": "r²SCAN with spin–orbit coupling", "program": "dft", "known_error": "In our tests on 11 semiconductors with no atom heavier than tellurium, r²SCAN's split-off energies were typically 5% under the measured ones (in Carrier and Wei, arXiv:cond-mat/0403409), while its gaps are usually too narrow, and its spin splittings have had only one test against measurement (Sakano et al., arXiv:1205.3005)."}, "notes": ["The bands, and so the gap, were made self-consistent with spin–orbit coupling, with no atom moved.", "The crystal has an inversion, which with time reversal keeps every level twofold, so no band's spins are split.", "Coordinates of k are in the reciprocal axes of the conventional cell.", "The remaining notes are on the crystal's structure and ground state.", "The gap in r²SCAN is typically 20 to 30% too narrow, by our tests."], "structure": {"cell": {"a": 4.34, "c": 23.078}, "sites": [["Li", "6c", 0, 0, 0.1367], ["Li", "6c", 0, 0, 0.4229], ["Ca", "3a", 0, 0, 0], ["As", "6c", 0, 0, 0.2506]], "relaxed_in": "r²SCAN", "starting_structure": "a calculated one, made by putting other elements into a structure from the Materials Project or the Crystallography Open Database and relaxing it with the learned potential PET-OMat"}, "values": {"r²SCAN_gap_without_the_coupling_eV": 1.37, "r²SCAN_gap_with_the_coupling_eV": 1.28, "valence_top_at": "Γ", "conduction_bottom_at": "zone-boundary point k = (0, 0.5, 1)", "valence_split_off_energy_eV": 0.26, "valence_spin_splitting_meV": 0, "valence_spin_splitting_coefficient_α_eV_Å": 0, "conduction_spin_splitting_meV": 0, "conduction_spin_splitting_coefficient_α_eV_Å": 0}, "ground_state": {"method": "r²SCAN", "program": "dft", "energy_above_hull_meV_per_atom": 6, "magnetic_order": "none"}, "notes_on_the_results": {"notes": ["Without the coupling, the valence edge at Γ has three levels within 217 meV. With it, the second pair of levels there lies 106 meV lower than the first, and the third 381 meV lower. That fits one threefold level which the crystal field has split, with a split-off energy of 262 meV, though the levels' orbitals weren't examined.", "Without the coupling, the conduction edge isn't a threefold level that lies clear of the other bands, so it gets no split-off energy."]}, "run_times": {"this_property": ["r²SCAN+SOC single point with band energies (7 atoms, 81 k-points, with a search for the band edges over many further k-points): 6 s on 16 vCPUs (AMD EPYC)."]}}